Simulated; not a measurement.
{"title": "On bare rutile SnO₂(110), one Sn atom takes 2 OCH₃", "sort": "removal by an acid", "process": "A model of a step in thermal atomic layer etching. Materials and reagents are varied systematically, so this pair needn't be a known or workable etch.", "surface": "bare rutile SnO₂(110). The reacting atom is one of the top Sn atoms, chosen for its low coordination. It starts with 5 O as neighbours.", "notation": "Each energy is that of its equation's right side less the left, so it's negative where energy is released. What isn't in square brackets is a gas.", "series": [{"series": "On oxides, a metal atom takes 2 OCH₃", "what_changes": "the surface", "here": "bare rutile SnO₂(110)"}, {"series": "On the (110) face of a rutile dioxide, a metal atom takes 2 OCH₃", "what_changes": "the compound", "here": "SnO₂"}, {"series": "On bare rutile SnO₂(110), one Sn atom takes 2 of an anionic ligand", "what_changes": "the ligand", "here": "OCH₃"}, {"series": "On bare rutile SnO₂(110), one Sn atom takes one OCH₃ after another", "what_changes": "their number", "here": 2}], "method": {"slab": "The slab was cut from the bulk crystal, with 4 trilayers, of which the lowest 2 are held. Its back is bare and relaxed. For this record DFT relaxed all but the 72 held atoms of the slab's 144 (Sn₄₈O₉₆), in a periodic cell of 11.71 by 11.71 Å at 70° (1.29 nm²) that is 32.5 Å high.", "dft": "Plane-wave PAW DFT in our DFT code, with a cutoff of 570 eV (around which the plane waves fade out), the Γ point alone, Gaussian smearing of 0.02 eV and a dipole correction. Each gas is one molecule in a box, at the same cutoff. Structures were converged on r²SCAN+rVV10's own forces, to 0.03 eV/Å unless a doubt says otherwise, by our optimiser, in which a learned potential only chooses the next point. Each energy is then a single point with a search for lower electronic states, magnetic ones included. The values in HSE06-D3(BJ), rev-vdW-DF2, RPBE and ωB97M-V are such single points on r²SCAN+rVV10's structures, and not those methods' own minima or saddles. RPBE has no dispersion term, so can put a state that dispersion binds, as it does a large adsorbed molecule, far too high.", "search": "Each changed surface was searched with the potential PET-MAD-S 1.6, learned from r²SCAN without spin, with D3(BJ) added, in 432 to 528 relaxations from random starts, short hot dynamics, ligands placed anew, hops of anions and hops of protons. Only forms in which every ligand is whole and bonded to the reacting atom, and no other metal atom has moved by over 1.6 Å, were counted. Those counts include a deeper search, from new starts and with more moves of anions, for the surface with 1 OCH₃ on its Sn atom and 1 H on its O atoms and the surface with 2 OCH₃ on its Sn atom and 2 H on its O atoms. More starts were then made from these states' forms and their relatives' (with other ligands, or more or fewer, on this slab or a like one), and most were first relaxed and ranked with a second learned potential. Such a start led DFT to the given form of [the surface with 2 OCH₃ on its Sn atom and 2 H on its O atoms]. This record's counts and times leave out that ranking, and the starts that weren't kept. Molecules' shapes and spins were searched with the learned potential OrbMol-v2. DFT relaxed the lowest one or few of each, and its own lowest is given. A lower form may exist."}, "known_errors": ["This sort missed our check against whether acetylacetone etches oxide powders continuously, a little or not at all, which tests only an order. Over 9 cases, the energy of an atom's whole removal from one flat face in r²SCAN+rVV10 put 7 of 20 like pairs (35%) in the measured order, where the mark was 75% and chance gives 50%. So these energies alone don't tell which oxides an acid etches. No other acid was tested. Split afterwards, 4 of 6 pairs of one valence were right, but only 3 of the other 14. The likely reason is that these energies lack the entropy of the gas that is used up, and so favour a metal that takes more ligands.", "A search with twice the effort and another seed led DFT to a form of one of the changed surfaces over 0.1 eV lower in 11 of 46 repeated cases (by up to 1.33 eV). Those repeats were made without any deeper search. On halides, slabs with 1.5 to 2.1 times the atoms changed 12 cases' energies by 0.076 eV on average (2.1% of their mean size), and by at most 0.22. VASP, on the same structures and where it found the same total moments, changed 26 cases' energies by 0.035 eV on average (1.3% of their mean size), and by at most 0.18. A finer k-mesh changed 24 cases' energies by 0.007 eV on average (0.2% of their mean size), and by at most 0.08.", "With two or more ligands on the atom, one search alone can miss a far lower form. ", "Molecules and crystals passed our check of the changes between like cases, against measured or tabulated enthalpies, which include the vibrations that these energies lack. r²SCAN+rVV10's mean errors, with their shares of the enthalpies' mean size, were 0.17 eV (5%) for 19 sublimations of halides, 0.10 eV (9%) for 13 gaseous dimers and adducts, 0.31 eV (33%) for 9 gas reactions that each exchange two to four F for Cl (half of it from InF₃ alone) and 0.33 eV (35%) for 4 reactions that form gaseous acetylacetonates. In the first two groups its values mostly lie above the enthalpies. On r²SCAN+rVV10's structures the four shares were 4, 8, 50 and 52% in HSE06-D3(BJ); 11, 10, 39 and 46% in rev-vdW-DF2; 43, 42, 41 and 53% in RPBE; 4, 5, 35 and 24% in ωB97M-V.", "Energies are electronic ones, extrapolated to no smearing, with no zero-point, thermal or entropy terms and no spin–orbit coupling. They hold for this slab and coverage, and the slab's size wasn't varied for this case.", "These are differences between minima. No barrier was calculated, nor any decomposition of the ligands, and each gas is the one written molecule, though some would condense or form larger ones."], "doubts": ["Binding on this face changes with the number of layers. On the bare slab, split water is bound about 0.1 eV (6%) more weakly than with five or six."], "values": [{"quantity": "energy to take up the last ligand from its acid", "definition": "[the surface with 1 OCH₃ on its Sn atom and 1 H on its O atoms] + CH₃OH → [the surface with 2 OCH₃ on its Sn atom and 2 H on its O atoms]", "eV": {"r²SCAN+rVV10": -0.16, "HSE06-D3(BJ)": -0.03, "rev-vdW-DF2": 0.09, "ωB97M-V": -0.18}}], "notes": ["In the search for the surface with 2 OCH₃ on its Sn atom and 2 H on its O atoms, the learned potential met a form 1.64 eV below the given one, in which a ligand broke up or bonded to another atom than a metal's, and which DFT didn't calculate. That form was passed over, so the state may be metastable.", "With 2 OCH₃, 1 of the surface's own O has changed site. That state's energy includes this, on which the methods can differ much."], "states": {"about": "All of these are r²SCAN+rVV10's, unless a key names another method. An atom's number is its place in the cell, and a bonded neighbour is any atom within about 1.3 times the sum of the covalent radii. A slab's gap and edges are those of the whole thin slab at its k-points, surface states and underside included, so they aren't the material's own. The dipole is the whole cell's, and is positive where its positive end is on top. Numbers differ from state to state. Positions are those of the reacting atom, its ligands and their bonded neighbours, or of the atoms around a vacancy, with the vacuum along +z.", "each": [{"state": "the starting surface", "formula": "Sn₄₈O₉₆", "bonded_neighbours_Å": {"Sn116": "O104 1.98, O127 2.05, O128 2.05, O134 2.05, O133 2.05"}, "bonds_that_tie_it_to_the_surface_Å": {"Sn116": [1.98, 2.05, 2.05, 2.05, 2.05]}, "bader_charges_e": {"Sn116": 2.53}, "gap_eV": {"r²SCAN+rVV10": 1.44, "HSE06-D3(BJ)": 2.43}, "band_edges_from_the_vacuum_eV": {"r²SCAN+rVV10": {"highest_filled": -7.84, "lowest_empty": -6.4}, "HSE06-D3(BJ)": {"highest_filled": -8.65, "lowest_empty": -6.22}}, "dipole_e_Å": -0.02}, {"state": "the surface with 1 OCH₃ on its Sn atom and 1 H on its O atoms", "formula": "Sn₄₈CH₄O₉₇", "other_starts_relaxed_by_dft_lie_higher_by_eV": [0.0, 0.35], "bonded_neighbours_Å": {"Sn116": "O145 2.01, O134 2.08, O133 2.08, O104 2.09, O128 2.10, O127 2.11", "H150": "O143 1.00"}, "bonds_that_tie_it_to_the_surface_Å": {"Sn116": [2.08, 2.08, 2.09, 2.1, 2.11]}, "ligands'_bonds_to_metal_atoms_Å": ["OCH₃: O145–Sn116 2.01"], "rise_from_its_starting_place_Å": 0.19, "bader_charges_e": {"Sn116": 2.59, "O145": -1.19, "sum over the ligands": -0.63}, "gap_eV": {"r²SCAN+rVV10": 1.29, "HSE06-D3(BJ)": 2.32}, "dipole_e_Å": 0.2}, {"state": "the surface with 2 OCH₃ on its Sn atom and 2 H on its O atoms", "formula": "Sn₄₈C₂H₈O₉₈", "other_starts_relaxed_by_dft_lie_higher_by_eV": [0.11], "bonded_neighbours_Å": {"Sn116": "O147 2.02, O134 2.06, O128 2.06, O104 2.07, O127 2.07, O152 2.31", "H145": "O143 1.00", "H146": "O133 0.97"}, "bonds_that_tie_it_to_the_surface_Å": {"Sn116": [2.06, 2.06, 2.07, 2.07]}, "ligands'_bonds_to_metal_atoms_Å": ["OCH₃: O147–Sn116 2.02", "OCH₃: O152–Sn115 2.14, O152–Sn116 2.31, O152–Sn121 2.29"], "rise_from_its_starting_place_Å": 0.18, "bader_charges_e": {"Sn116": 2.56, "O147": -1.19, "O152": -1.19, "sum over the ligands": -1.24}, "gap_eV": {"r²SCAN+rVV10": 1.38, "HSE06-D3(BJ)": 2.47}, "band_edges_from_the_vacuum_eV": {"r²SCAN+rVV10": {"highest_filled": -7.26, "lowest_empty": -5.88}, "HSE06-D3(BJ)": {"highest_filled": -8.17, "lowest_empty": -5.7}}, "dipole_e_Å": 0.31}, {"state": "CH₃OH", "formula": "CH₄O", "bonded_neighbours_Å": {"H1": "O2 0.96"}, "bader_charges_e": {"H1": 0.56, "O2": -1.11}}]}, "run_times": ["r²SCAN+rVV10 relaxation in our DFT code, with the learned potential PET-MAD choosing the steps, 9 runs (144 to 156 atoms): 77 to 1,277 s each on 16 vCPUs (AMD EPYC, AMD EPYC 9755, Intel Xeon).", "r²SCAN+rVV10 single point in our DFT code, with a search for lower electronic states, 9 runs (144 to 156 atoms): 73 to 321 s each on 16 vCPUs (AMD EPYC, AMD EPYC 9755, Intel Xeon).", "search for low forms with the learned potential PET-MAD and D3(BJ), 6 runs (147 to 156 atoms): 1,113 to 3,839 s each on 16 vCPUs (AMD EPYC, Intel Xeon).", "search for low forms with the learned potential PET-MAD and D3(BJ) (144 atoms): 1,638 s on 32 vCPUs (Intel Xeon).", "rev-vdW-DF2 single point in our DFT code, with a search for lower electronic states, 3 runs (144 to 156 atoms): 55 to 198 s each on 16 vCPUs (AMD EPYC, AMD EPYC 9755, Intel Xeon).", "RPBE single point in our DFT code, with a search for lower electronic states, 3 runs (144 to 156 atoms): 53 to 109 s each on 16 vCPUs (AMD EPYC, AMD EPYC 9755).", "HSE06-D3(BJ) single point in our DFT code, with a search for lower electronic states (144 atoms): 14 s on one H200.", "ωB97M-V single point in our DFT code, with a search for lower electronic states (144 atoms): 31 s on one H200.", "HSE06-D3(BJ) single point in our DFT code, with a search for lower electronic states (150 atoms): 447 s on 16 vCPUs (AMD EPYC).", "ωB97M-V single point in our DFT code, with a search for lower electronic states (150 atoms): 1,486 s on 16 vCPUs (AMD EPYC).", "HSE06-D3(BJ) single point in our DFT code, with a search for lower electronic states (156 atoms): 26 s on one H100.", "ωB97M-V single point in our DFT code, with a search for lower electronic states (156 atoms): 42 s on one H100.", "search for a molecule's low forms with the learned potential OrbMol-v2 (6 atoms): 9 s on 8 vCPUs (Intel Xeon).", "r²SCAN+rVV10 relaxation of a molecule in our DFT code, with the learned potential OrbMol-v2 choosing the steps (6 atoms): 14 s on 16 vCPUs (AMD EPYC).", "r²SCAN+rVV10 single point of a molecule in our DFT code, with a search for lower electronic states (6 atoms): 38 s on 8 vCPUs (AMD EPYC).", "rev-vdW-DF2 single point of a molecule in our DFT code, with a search for lower electronic states (6 atoms): 20 s on 8 vCPUs (AMD EPYC).", "RPBE single point of a molecule in our DFT code, with a search for lower electronic states (6 atoms): 15 s on 8 vCPUs (AMD EPYC).", "HSE06-D3(BJ) single point of a molecule in our DFT code, with a search for lower electronic states (6 atoms): 24 s on 8 vCPUs (AMD EPYC).", "ωB97M-V single point of a molecule in our DFT code, with a search for lower electronic states (6 atoms): 80 s on 8 vCPUs (AMD EPYC)."]}